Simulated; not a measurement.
{"formula": "C20H10ClN5OS", "space_group": "P-1", "property": "Bader charges", "method": {"name": "r²SCAN+rVV10, with Bader's analysis of the density", "program": "our DFT code", "known_error": "In our tests on over 100 crystals, our DFT code's and VASP's mean charges of an element differed by 0.01 e in the median, and by about 0.3 e at most, in perchlorates, where our DFT code's match a calculation with all the electrons."}, "notes": ["Sites are numbered by element in the order of the structure's list, and are given only where an element's atoms differ by 0.05 e or more.", "A Bader charge is not an oxidation state: in a salt it's usually smaller, and in an alloy it also counts how the atoms share the space.", "Our own script averages the atoms' charges, and gives any maximum of the density on a bond between two like atoms of a non-metal or metalloid to those atoms.", "The remaining notes are on the crystal's structure and ground state.", "In a crystal of molecules, the gap in r²SCAN+rVV10 was typically 35 to 45% narrower than by G₀W₀ in our tests."], "structure": {"cell": {"a": 6.244, "b": 12.162, "c": 12.735, "alpha": 60.8, "beta": 82.21, "gamma": 83.2}, "sites": [["C", "2i", 0.0016, 0.0306, 0.184], ["C", "2i", 0.1122, 0.3489, 0.6099], ["C", "2i", 0.1338, 0.2266, 0.6272], ["C", "2i", 0.1877, 0.9359, 0.7613], ["C", "2i", 0.1822, 0.6367, 0.1467], ["C", "2i", 0.212, 0.8045, 0.7938], ["C", "2i", 0.2104, 0.7649, 0.085], ["C", "2i", 0.282, 0.3966, 0.6322], ["C", "2i", 0.3082, 0.9481, 0.434], ["C", "2i", 0.3241, 0.1516, 0.6673], ["C", "2i", 0.3469, 0.0194, 0.6922], ["C", "2i", 0.3593, 0.5542, 0.1483], ["C", "2i", 0.4131, 0.269, 0.9778], ["C", "2i", 0.4115, 0.8116, 0.0245], ["C", "2i", 0.4258, 0.1588, 0.3146], ["C", "2i", 0.4415, 0.3983, 0.9154], ["C", "2i", 0.4542, 0.6261, 0.8105], ["C", "2i", 0.4716, 0.3239, 0.6726], ["C", "2i", 0.4647, 0.0281, 0.3499], ["C", "2i", 0.4921, 0.2018, 0.6897], ["H", "2i", -0.0358, 0.4061, 0.5799], ["H", "2i", 0.0032, 0.1904, 0.6072], ["H", "2i", 0.0278, 0.5992, 0.1929], ["H", "2i", 0.0763, 0.8307, 0.0836], ["H", "2i", 0.1249, 0.1445, 0.4044], ["H", "2i", 0.2203, 0.2981, 0.3145], ["H", "2i", 0.259, 0.2328, 0.026], ["H", "2i", 0.364, 0.8571, 0.2735], ["H", "2i", 0.4, 0.6387, 0.3073], ["H", "2i", 0.431, 0.9123, 0.9791], ["O", "2i", 0.0702, 0.7308, 0.8508], ["N", "2i", 0.1576, 0.0087, 0.1351], ["N", "2i", 0.1752, 0.8879, 0.506], ["N", "2i", 0.2472, 0.2015, 0.3542], ["N", "2i", 0.3589, 0.4251, 0.2076], ["N", "2i", 0.4178, 0.7584, 0.7614], ["S", "2i", 0.2551, 0.5211, 0.9017], ["Cl", "2i", 0.2564, 0.5499, 0.6109]], "relaxed_in": "r²SCAN+rVV10", "starting_structure": "a measured one from the Crystallography Open Database"}, "values": {"mean_charges_e": {"C": 0.29, "H": 0.17, "O": -1.19, "N": -1.3, "S": 0.42, "Cl": -0.25}, "charges_of_unlike_sites_e": {"C1": 0.93, "C2": 0.02, "C3": -0.02, "C4": 0.12, "C5": -0.02, "C6": 1.39, "C7": -0.03, "C8": 0.03, "C9": 0.91, "C10": -0.01, "C11": 0.05, "C12": 0.47, "C13": -0.01, "C14": -0.03, "C15": 1.13, "C16": -0.26, "C17": 0.94, "C18": 0.03, "C19": 0.15, "C20": -0.02, "H1": 0.08, "H2": 0.09, "H3": 0.07, "H4": 0.08, "H5": 0.5, "H6": 0.54, "H7": 0.11, "H8": 0.11, "H9": 0.09, "H10": 0.08}, "mean_basin_volumes_Å3": {"C": 9.8, "H": 5.4, "O": 17.2, "N": 17.5, "S": 22.9, "Cl": 30.2}}, "ground_state": {"method": "r²SCAN+rVV10", "program": "our DFT code", "energy_above_hull_meV_per_atom": 286, "magnetic_order": "none"}, "notes_on_the_results": {"notes": ["The basins leave out 2% of the cell, where the density is under 0.001 electrons per bohr³."]}, "run_times": {"this_property": ["Our DFT code, r²SCAN+rVV10 single point with Bader charges (76 atoms, 54 k-points): 41 s on 16 vCPUs (AMD EPYC)."]}}